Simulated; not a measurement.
{"formula": "Cd3Se2S", "space_group": "Cc", "property": "point defect", "of": {"defect": "V on Cd's site", "site": ["Cd", "4a", 0, 0.0779, 0]}, "method": {"name": "HSE06 supercell at one k-point, with the atoms held where r²SCAN+rVV10 left them after a search in PBEsol, and corrected for its size", "program": "VASP 6.6.1, with our DFT code for the band gap and the permittivities, and pydefect 0.10.1 for the correction", "known_error": "Twelve levels of V to Ni in five semiconductors, none an oxide or halide, lay 0.2 eV too near the valence band on average and up to 0.75."}, "notes": ["Where V has a partly filled d or f shell, its levels are less sure, since its structures and spins are r²SCAN's, and a hybrid too can misplace such a shell.", "The remaining notes are on the crystal's structure and ground state.", "The gap in r²SCAN+rVV10 is typically 20 to 30% too narrow, by our tests."], "caution": "Some of these results are doubtful; see the notes after them.", "values": {"host_band_gap_eV": 1.69, "stable_charges": [1, 0], "transition_levels": [{"charges": "+1/0", "above_valence_band_eV": 1.38, "below_conduction_band_eV": 0.31}]}, "structure": {"cell": {"a": 7.366, "b": 12.766, "c": 7.362, "beta": 109.42}, "sites": [["Cd", "4a", 0, 0.0779, 0], ["Cd", "4a", 0.0025, 0.2439, 0.5121], ["Cd", "4a", 0.0154, 0.4163, 0.0131], ["Se", "4a", 0.3802, 0.084, 0.1332], ["Se", "4a", 0.3814, 0.2524, 0.6327], ["S", "4a", 0.3809, 0.4185, 0.1338]], "relaxed_in": "r²SCAN+rVV10", "starting_structure": "a calculated one from the Alexandria database"}, "ground_state": {"method": "r²SCAN+rVV10", "program": "our DFT code", "energy_above_hull_meV_per_atom": 3, "magnetic_order": "none"}, "notes_on_the_results": {"notes": ["Charges from +3 to −1 were calculated, in a supercell of 48 atoms whose images lie 11.2 Å apart. There, at one mean-value k-point, away from Γ, VASP relaxed 27 defect structures with PBEsol, and then, with r²SCAN+rVV10, the best at each charge that the defect held. A relaxation stops, often at its first step in the second functional, once it is predicted to gain under 4 meV more in the first or 8 meV in the second, and that gain is counted. One that runs out of steps may have up to 50 meV left. The size correction (after Kumagai and Oba) uses a static permittivity of 9.6. Of three sites it is on the one that is lowest at a charge of +3, by 0.02 and 0.04 eV in PBEsol. Its other charges were started only there, and on another site its levels may differ.", "VASP then ran HSE06 on four of the defect's structures and on the perfect cell, with the atoms held. Those are the states that were stable in r²SCAN or might become so, and the hybrid hasn't tested any other charge. The valence-band top is the perfect cell's highest level, moved by r²SCAN's step from its k-point to the true top, and the gap of 1.7 eV is HSE06's by our DFT code.", "As the Fermi level rises through the gap, the defect's charge goes from +1 to 0. (+1/0) lies 1.38 eV above the valence-band top and 0.31 eV below the conduction-band bottom. No negative state was found to be stable in the gap.", "Counting from the valence-band top, the study from r²SCAN+rVV10's energies, in the same gap, has (+1/0) at 1.49 eV.", "At a charge of +1, with two unpaired electrons and 92% of the atoms' spin on one V, it has 2 S at 2.32 Å and 2 Se at 2.45 Å, where Cd had 2 S at 2.54 Å and 2 Se at 2.64 Å. At a charge of 0, with three unpaired electrons and 93% of the atoms' spin on one V, it has 2 S at 2.40 Å and 2 Se at 2.53 Å, where Cd had 2 S at 2.54 Å and 2 Se at 2.64 Å.", "Places off the site weren't searched at a charge of +3, and so small an ion may lie lower at one. Only the nearest neighbours are listed, so longer bonds may be left out."]}, "run_times": {"this_property": ["Our DFT code, r²SCAN single point, 2 runs (12 atoms): 14 s (3×3×3 k-mesh) and 37 s (5×5×5 k-mesh) on 4 vCPUs (AMD EPYC).", "Our DFT code, r²SCAN single point with band energies (12 atoms, 3×3×3 k-mesh, bands at 78 k-points): 16 s on 16 vCPUs (AMD EPYC).", "Our DFT code, r²SCAN single point with band energies, 2 runs (12 atoms): 17 s (4×4×4 k-mesh, bands at 4 k-points) and 18 s (3×3×3 k-mesh, bands at 11 k-points) on 4 vCPUs (AMD EPYC).", "Our DFT code, HSE06 single point with band energies (12 atoms, 60 k-points, bands at 1 k-point): 3.4 min on 16 vCPUs (AMD EPYC).", "Our DFT code, r²SCAN DFPT Γ-point phonons, permittivity and Born charges with their ground state (12 atoms, 80 k-points, 6×6×6 k-mesh for the density and further k-points of its own for the field's response): 5.8 min on 16 vCPUs (AMD EPYC).", "pydefect, finite-size charge corrections, 30 runs: 2 to 4 s each on 4 vCPUs, summing to 79 s.", "Its runs, timed or not, include those on the perfect crystal, and the semilocal search for the defect's structures."]}}